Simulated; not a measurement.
{"formula": "TlDyIn2Cl6", "space_group": "R3", "property": "relaxed structure and formation energy", "method": {"name": "r²SCAN+rVV10", "program": "our DFT code"}, "notes": ["A learned potential took the relaxation's first steps, and DFT finished it. No distortion of lower symmetry was looked for, except any that an order of spins or orbitals brings, so the crystal may be unstable against one.", "The values with spin–orbit coupling rest on a further run, with no atom moved. All the others leave it out. In our tests on six compounds, our DFT code and VASP differed by 0.01 eV per atom on average in the coupling's effect on the formation energy.", "The hull is built from a list of measured and predicted phases of these elements, in the same method. Most of those were relaxed by a learned potential and then loosely by DFT, which in a few left the potential's cell as it was.", "A label such as In1 counts that element's sites, in the structure's order.", "Our list of phases has no other structure of this formula, so none was compared.", "Dy is calculated as trivalent, with its 4f electrons held in the core, so their moment and levels are left out. Its PAW file is pslibrary's, regenerated with an added f projector that was set by agreement with VASP.", "Holding 4f in the core leaves false steps in formation energy from one lanthanide to the next. The energy above the hull mostly cancels these steps. A frozen 4f shell overstates the lanthanides' contraction. In our r²SCAN tests against measured cells, insulators' volumes were typically 2% too large with Pr or Nd and 1 to 2% too small with Dy to Tm, against 0.5% too large with Y, La or Lu.", "The gap in r²SCAN+rVV10 is usually too narrow, but the 4f levels that are left out, above all Pr's and Tb's, can really lie inside a wide gap, and make the real one narrower still.", "With spin–orbit coupling a gap in r²SCAN+rVV10 is usually too narrow, so it needn't be nearer the real one than the gap without.", "Its values with spin–orbit coupling are our DFT code's without it, plus the changes that VASP finds in r²SCAN, since our DFT code can't add it with our PAW files that hold 4f electrons in the core."], "caution": "Some of these results are doubtful; see the notes after them.", "values": {"formation_energy_eV_per_atom": -1.704, "energy_above_hull_meV_per_atom": 57, "band_gap_eV": 3.26, "gap_is_direct": false, "least_direct_gap_eV": 3.37, "density_g_per_cm3": 4.46, "volume_Å3_per_atom": 30.12, "magnetic_order_without_4f_moments": "none", "formation_energy_with_spin_orbit_eV_per_atom": -1.685, "band_gap_with_spin_orbit_eV": 3.1, "least_direct_gap_with_spin_orbit_eV": 3.21, "dimensions_of_bonding": 3, "is_polar": true, "nearest_neighbours_Å": {"Dy–Cl": 2.61, "In–Cl": 2.99, "Tl–Cl": 3.07}, "neighbours": {"Tl": "6 Cl (3 at 3.07 and 3 at 3.24 Å) and 1 In at 3.75 Å", "Dy": "6 Cl (3 at 2.61 and 3 at 2.66 Å) [DyCl₆ octahedron, angles 82 to 98°]", "In1": "6 Cl (3 at 2.99 and 3 at 3.25 Å) and 1 Tl at 3.75 Å", "In2": "6 Cl (3 at 3.15 and 3 at 3.34 Å)", "Cl1": "1 Dy at 2.61 Å, 1 Tl at 3.24 Å and 2 In at 3.25 and 3.34 Å", "Cl2": "1 Dy at 2.66 Å, 2 In at 2.99 and 3.15 Å and 1 Tl at 3.07 Å"}, "shortest_distances_of_other_pairs_Å": {"Dy–In": 3.95}, "lowest_mixture_of_other_formulas": [{"formula": "DyIn2Cl5", "space_group": "Pnma", "share_of_atoms": 0.4, "formation_energy_eV_per_atom": -1.881, "structure_is_by_analogy": true}, {"formula": "Tl2DyCl5", "space_group": "Pnma", "share_of_atoms": 0.4, "formation_energy_eV_per_atom": -2.017, "structure_is_from": "Alexandria"}, {"formula": "In7Cl9", "space_group": "Pa-3", "share_of_atoms": 0.178, "formation_energy_eV_per_atom": -1.137, "structure_is_from": "the Materials Project"}, {"formula": "In", "share_of_atoms": 0.022}], "energy_above_that_mixture_meV_per_atom": 57}, "structure": {"cell": {"a": 7.967, "c": 16.442}, "sites": [["Tl", "3a", 0, 0, 0], ["Dy", "3a", 0, 0, 0.4684], ["In", "3a", 0, 0, 0.2279], ["In", "3a", 0, 0, 0.748], ["Cl", "9b", 0.0208, 0.4167, 0.2124], ["Cl", "9b", 0.0817, 0.6673, 0.0291]], "relaxed_in": "r²SCAN+rVV10", "before_relaxation": {"source": "a calculated one from the Alexandria database", "space_group": "R3", "cell": {"a": 7.825, "c": 19.891}, "sites": [["Tl", "3a", 0, 0, 0], ["Dy", "3a", 0, 0, 0.4901], ["In", "3a", 0, 0, 0.2844], ["In", "3a", 0, 0, 0.7918], ["Cl", "9b", 0.0245, 0.4079, 0.2261], ["Cl", "9b", 0.0769, 0.6845, 0.0711]]}}, "notes_on_the_results": {"notes": ["The crystal's relaxation moved far from the starting structure.", "Through its 6 Cl, Tl shares a face with 1 In, edges with 3 In, and corners with 6 Dy and 3 In. Through its 6 Cl, Dy shares a face with 1 In, edges with 3 In, and corners with 6 Tl and 3 In. Through its 6 Cl, In1 shares a face with 1 Dy, edges with 3 Tl, and corners with 3 Dy and 6 In (In–Cl–In 104 to 128°). Through its 6 Cl, In2 shares a face with 1 Tl, edges with 3 Dy, and corners with 3 Tl and 6 In (In–Cl–In 104 to 128°).", "The formation energy is relative to hcp Tl, hcp Dy (taken without spin, though weak 5d moments would lower that metal by about 20 meV per atom in r²SCAN with 4f frozen), fcc In and Cl₂ molecules.", "No moments survive from a start with parallel spins.", "The band gap is indirect, from the zone-boundary point k = (0, 0, 1.5) to a point near k = (0.44, −0.22, 1.33). The least direct gap lies at a point near k = (0.32, −0.07, 1.44). Here k is in the reciprocal axes of the conventional cell.", "In VASP's r²SCAN, the gap with spin–orbit coupling is 3.16 eV, against 3.31 eV without it. Its band edges weren't searched for again with spin–orbit coupling, so its gap with that may be too wide."], "on_the_method": {"known_error": "On compounds with a large volume per atom in our tests, it missed measured formation enthalpies by 0.06 eV per atom and volumes by 1.7% on average. Its competing phases and elements may have used any of our builds. Put on one zero, their energies agreed within 0.13 meV per atom in nine of ten, but about one magnetic run in fifty ended in another state."}}, "run_times": {"relaxation_and_ground_state": ["The learned potential PET-OMat, first guess at the structure, which DFT may not use (10 atoms): 8 s on 4 vCPUs (Intel Xeon).", "Our DFT code, r²SCAN+rVV10 single point (10 atoms, 3×3×3 k-mesh, spin-polarised): 30 s on 4 vCPUs (Intel Xeon).", "Our DFT code, r²SCAN+rVV10 relaxation (10 atoms, 3×3×3 k-mesh, 10 steps): 53 s on 4 vCPUs (Intel Xeon).", "Our DFT code, r²SCAN+rVV10 relaxation, 2 runs (10 atoms, 2 steps): 5 s (162 k-points) and 8 s (50 k-points) on 16 vCPUs.", "Our DFT code, r²SCAN+rVV10 single point with band energies (10 atoms, 50 k-points, bands at 47 k-points): 9 s on 16 vCPUs (Intel Xeon).", "Our DFT code, r²SCAN+rVV10 single point with band energies, 2 runs (10 atoms, 50 k-points): 24 s (bands at 15 k-points) and 33 s (bands at 33 k-points) on 4 vCPUs (Intel Xeon)."]}}